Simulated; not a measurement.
{"formula": "LiLa2CrO6", "space_group": "P-1", "property": "band gap", "method": {"name": "HSE06, without phonons or spin–orbit coupling", "program": "dft", "known_error": "In our tests on 44 magnetic insulators of 3d metals, HSE06 missed the measured gap, mostly an edge of absorption, by 0.7 eV on average, and was usually too wide."}, "notes": ["The least direct gap is taken within one spin.", "HSE06's band edges were sought on its k-mesh, at points where the ground state's bands lie at or near their edges, and where its own levels pointed to a narrower gap. So a place that symmetry doesn't fix is usually taken from those bands, and is only rough.", "Coordinates of k are in the reciprocal axes of the conventional cell.", "The remaining notes are on the crystal's structure and ground state.", "r²SCAN+U can choose the wrong magnetic order, or give one to a crystal that really has none."], "caution": "The crystal's structure or ground state is in some doubt; see the notes after the results.", "values": {"band_gap_eV": 2.3, "gap_type": "indirect, but nearly direct", "valence_top_at": "zone-boundary point k = (0, 0, 0.5)", "conduction_bottom_at": "near k = (0.21, −0.17, 0.07)", "least_direct_gap_eV": 2.32, "least_direct_gap_at": "near k = (0.12, −0.12, 0.5)", "sizes_of_the_largest_moments_within_atomic_spheres_μB": {"Cr": 0.78}}, "structure": {"cell": {"a": 5.785, "b": 5.797, "c": 8.545, "alpha": 101.21, "beta": 97.86, "gamma": 92.23}, "sites": [["Li", "2i", 0.167, 0.1644, 0.4992], ["La", "2i", 0.0354, 0.2964, 0.1504], ["La", "2i", 0.4733, 0.2062, 0.8507], ["Cr", "2i", 0.3207, 0.7071, 0.5585], ["O", "2i", 0.142, 0.9257, 0.6329], ["O", "2i", 0.2442, 0.477, 0.6421], ["O", "2i", 0.2481, 0.4944, 0.9959], ["O", "2i", 0.25, 0.9952, 0.0013], ["O", "2i", 0.2668, 0.6669, 0.3585], ["O", "2i", 0.4048, 0.1757, 0.3555]], "relaxed_in": "r²SCAN+U (U = 1 eV on Cr)", "starting_structure": "a guess, made by putting other elements into another crystal's structure, and relaxing or resizing it with learned potentials"}, "ground_state": {"method": "r²SCAN+U", "program": "dft", "energy_above_hull_meV_per_atom": 0, "band_gap_eV": 0.63, "magnetic_order": "ferromagnetic", "kind_of_order_is_decided_in_this_method": false}, "notes_on_the_results": {"notes": ["Both edges belong to the majority spin.", "The remaining notes are on the crystal's structure and ground state.", "The magnetic order is undecided, since the lowest states are too close to rank with confidence.", "The gap depends on the order: in r²SCAN+U and on the same k-points, another state, with opposed spins and no net moment, has a gap that is 0.11 eV wider."]}, "run_times": {"this_property": ["HSE06 single point with band energies (20 atoms, 32 k-points, bands at 7 k-points, spin-polarised): 1.9 min on 16 vCPUs (Intel Xeon)."]}}